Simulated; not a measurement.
{"formula": "MgTiO3", "space_group": "R-3", "property": "point defect", "of": {"defect": "O vacancy"}, "method": {"name": "DD-RSH-CAM supercell at one k-point, with the atoms held where r²SCAN left them after a search in PBEsol, and corrected for its size", "program": "Our DFT code for the hybrid's energies, with VASP 6.6.1 for the search and the defect's orbitals, our DFT code for the band gap and the permittivities, and pydefect 0.10.1 for the correction", "known_error": "Seven anion vacancies' levels were 0.2 eV from measured ones on average. Those checks against measurement, and any on this hybrid's levels in the notes, took its energies from VASP, and weren't repeated with our DFT code's, which are used here."}, "notes": ["Charges from +2 to 0 were calculated, in a supercell of 80 atoms whose images lie 10.1 Å apart. There, at one mean-value k-point, away from Γ, VASP relaxed six defect structures with PBEsol, and then, with r²SCAN, the best at each charge that the defect held. A relaxation stops, often at its first step in the second functional, once it is predicted to gain under 4 meV more in the first or 8 meV in the second, and that gain is counted. One that runs out of steps may have up to 50 meV left. The size correction (after Kumagai and Oba) uses a static permittivity of 12 to 21 by axis.", "The remaining notes are on the crystal's structure and ground state.", "In a wide-gap oxide of Ti, V, Nb, Ta, Mo or W, the gap in r²SCAN is typically 0 to 15% below the measured edge of absorption, by our tests."], "caution": "Some of these results are doubtful; see the notes after them.", "values": {"host_band_gap_eV": 6.77, "stable_charges": [2, 1, 0], "further_charges_may_be_stable": true, "transition_levels": [{"charges": "+2/+1", "above_valence_band_eV": 4.64, "below_conduction_band_eV": 2.13}, {"charges": "+1/0", "above_valence_band_eV": 5.12, "below_conduction_band_eV": 1.65}]}, "structure": {"cell": {"a": 5.054, "c": 13.879}, "sites": [["Mg", "6c", 0, 0, 0.1454], ["Ti", "6c", 0, 0, 0.356], ["O", "18f", 0.0177, 0.3717, 0.92]], "relaxed_in": "r²SCAN", "starting_structure": "a measured one from the Crystallography Open Database"}, "ground_state": {"method": "r²SCAN", "program": "our DFT code", "energy_above_hull_meV_per_atom": 0, "magnetic_order": "none"}, "notes_on_the_results": {"notes": ["VASP then ran DD-RSH-CAM on three of the defect's structures and on the perfect cell, with the atoms held. Those are the states that were stable in r²SCAN or might become so, and the hybrid hasn't tested any other charge. The valence-band top is the perfect cell's highest level, moved by r²SCAN's step from its k-point to the true top, and the gap of 6.8 eV is DD-RSH-CAM's by our DFT code. DD-RSH-CAM's share of exact exchange falls from 100% at short range to 23% at long range, which is the inverse of the crystal's electronic permittivity, and is half way between at 0.3 Å. Where a band edge is made of d levels whose shell isn't full, DD-RSH-CAM's gap can be far too wide: by 1 to 3 eV in the monoxides from MnO to NiO (Liu et al., 2020, J. Phys.: Condens. Matter 32, 015502). In our tests it is 0.7 eV too wide in TiO₂, whose shell is empty, and in LiCoO₂, whose cobalt has no moment, it is 6.5 eV where HSE06 gives 4.2. Our DFT code then ran each of VASP's DD-RSH-CAM supercells again, with its own PAW files, starting from VASP's spins, and sought no other spin. The hybrid's energies and forces, the potentials for its size corrections and the perfect cell's levels are all our DFT code's. VASP's runs give only the shapes and heights of the defect's orbitals, which decide whether a state counts, and the atoms' shares of the spin.", "As the Fermi level rises through the gap, the defect's charge goes from +2 to +1, then 0. (+2/+1) lies 4.64 eV above the valence-band top and 2.13 eV below the conduction-band bottom. (+1/0) lies 5.12 eV above the valence-band top and 1.65 eV below the conduction-band bottom. No negative state was found to be stable in the gap.", "Counting from the valence-band top, the study from r²SCAN's energies, in HSE06's gap of 5.3 eV, has (+2/+1) at 3.61 eV; (+1/0) at 4.10 eV. That puts (+2/+1) 1.70 eV and (+1/0) 1.21 eV below HSE06's conduction-band bottom.", "At a charge of +2, its 2 nearest Ti (at first 1.86 to 2.10 Å away) move by 0.2 to 0.4 Å outwards, and its 2 nearest Mg (at first 2.05 to 2.15 Å away) move about 0.25 Å outwards. At a charge of +1, with one unpaired electron and 56% of the atoms' spin on one Ti, its 2 nearest Ti (at first 1.86 to 2.10 Å away) move about 0.15 Å outwards, and its 2 nearest Mg (at first 2.05 to 2.15 Å away) move about 0.15 Å outwards. At a charge of 0, its 2 nearest Ti (at first 1.86 to 2.10 Å away) move about 0.05 Å outwards, and its 2 nearest Mg (at first 2.05 to 2.15 Å away) move about 0.05 Å outwards.", "At a charge of +2, DD-RSH-CAM leaves a force of 0.8 eV/Å, net of any in the perfect cell, on an atom, so that state might gain up to some tenths of an eV by relaxing.", "No run was made at a negative charge, since the search stops where PBEsol shows no level of the defect's own for more electrons, so such a state isn't ruled out."]}, "run_times": {"this_property": ["Our DFT code, r²SCAN DFPT permittivity and Born charges with their ground state (10 atoms, 98 k-points, 98-point k-mesh for the density and further k-points of its own for the field's response): 3 s on 16 vCPUs (AMD EPYC).", "Our DFT code, RPA@r²SCAN dielectric matrix at one q-point with its ground state (10 atoms, 9 k-points, 918 empty bands, 150 eV screening cutoff): 6 s on 16 vCPUs (AMD EPYC).", "Our DFT code, DD-RSH-CAM single point (10 atoms, 4×4×4 k-mesh): 8 s on 16 vCPUs (AMD EPYC).", "Our DFT code, DD-RSH-CAM's screened stand-in single point with band energies (10 atoms, 4×4×4 k-mesh, bands at 4 k-points): 24 s on 16 vCPUs (Intel Xeon).", "Our DFT code, r²SCAN single point (10 atoms, 98 k-points): 4 s on 4 vCPUs (AMD EPYC).", "Our DFT code, HSE06 single point with band energies (10 atoms, 4×4×4 k-mesh, bands at 4 k-points): 26 s on 16 vCPUs (AMD EPYC).", "Our DFT code, r²SCAN single point with band energies (10 atoms, 6×6×6 k-mesh, bands at 4 k-points): 7 s on 4 vCPUs (AMD EPYC).", "Our DFT code, r²SCAN DFPT Γ-point phonons, permittivity and Born charges with their ground state (10 atoms, 98 k-points, 98-point k-mesh for the density and further k-points of its own for the field's response): 7 s on 16 vCPUs (AMD EPYC).", "pydefect, finite-size charge corrections, 10 runs: 2 to 3 s each on 4 vCPUs, summing to 25 s.", "Our DFT code, DD-RSH-CAM single point of a supercell, 4 runs (1 k-point): from 7.3 min to 12 min (both of those: 79 atoms) on 4 vCPUs (Intel Xeon), summing to 36 min.", "Its runs, timed or not, include those on the perfect crystal, and the semilocal search for the defect's structures."]}}